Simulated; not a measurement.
{"formula": "W2C", "space_group": "Pbcn", "property": "dilute substitutional solute", "of": {"solute": "Cr"}, "method": {"name": "r²SCAN supercell, relaxed in a fixed cell and corrected for its strain", "program": "dft", "known_error": "In pure non-magnetic metals, plain r²SCAN missed 22 measured heats of solution by 0.13 eV on average and up to 0.5, 32 changes of volume by 0.6 Å³ and up to 3.8, with transition metals' the worst, and 18 bindings with a vacancy by 0.07 eV and up to 0.2, and all three heats at saturation were 0.3 to 0.7 eV too high; no compound was checked."}, "notes": ["One atom of Cr took the place of one of W or C in a supercell of 48 atoms that repeats every 9.3 Å, and the atoms were relaxed in the fixed cell. Each of two unlike sites was calculated.", "No site between the atoms was calculated. Each relaxation kept its starting symmetry, so a lower form with less would have been missed. Zero-point motion and the entropy of vibrations are left out.", "The values leave out spin–orbit coupling."], "structure": {"cell": {"a": 4.716, "b": 6.079, "c": 5.207}, "sites": [["W", "8d", 0.244, 0.1232, 0.0811], ["C", "4c", 0, 0.3788, 0.25]], "relaxed_in": "r²SCAN", "starting_structure": "a calculated one from the Materials Project"}, "values": {"replaces": "W", "heat_of_solution_from_its_element_eV": 0.02, "chemical_potential_of_the_replaced_atom_for_that_heat_from_its_element_eV": 0.0, "heat_of_solution_at_saturation_eV": 0.02, "change_of_volume_Å3_per_solute_atom": -2.2, "solute_moment_μB": 2.0}, "ground_state": {"method": "r²SCAN", "program": "dft", "energy_above_hull_meV_per_atom": 110, "magnetic_order": "none"}, "notes_on_the_results": {"notes": ["Its heat of solution on W is 0.02 eV, counted from antiferromagnetic bcc Cr (space group Im-3m). That is for the growth of the host that favours the solute most, with a chemical potential, counted from the element at 0 K, of 0.00 eV for W, in equilibrium with solid WC from the Materials Project. It would be 5.40 eV on C, in the growth that favours each. None of the compounds of Cr that were calculated would form first in that growth, so the heat at saturation is the same. With little or no cost even then, it may dissolve far beyond the dilute limit, or form a compound that isn't listed. The host lies 110 meV per atom above its competing phases, which set the chemical potentials. Its own atoms' are on average that much higher, and one element's may be several times that, which would shift the heats. r²SCAN puts the magnetic metal Cr too low in energy beside many of its compounds, so a heat that is counted from it may be some tenths of an eV too high, above all where the solute loses its moment.", "Relaxing moves the nearest atoms: 3 C by 0.05 Å inwards on average. By the cell's stress and the host's bulk modulus, each atom of Cr would shrink the crystal by 2.2 Å³, or 17% of a mean atom's volume. The Cr has a moment of 1.97 μB. A real solute's may fluctuate or be screened, which this calculation can't show, and its size and heat depend on it. The cell has a net moment of 2.09 μB, along the solute's."]}, "run_times": {"this_property": ["Choice of a supercell: 2 s on 16 vCPUs (AMD EPYC).", "r²SCAN single point, 7 runs: from 10 s (12 atoms, 1,024 k-points) to 7.9 min (48 atoms, 256 k-points, spin-polarised) on 16 vCPUs (AMD EPYC), summing to 13 min.", "r²SCAN relaxation in a fixed cell, 7 runs (48 atoms, 3×3×3 k-mesh): from 38 s (4 steps) to 2.4 min (spin-polarised, 5 steps) on 16 vCPUs (AMD EPYC), summing to 9.5 min.", "Together these used 6.1 vCPU-hours.", "Its runs, timed or not, include those on the perfect crystal, but not any shared ones behind its elements' energies and its competing phases."]}}